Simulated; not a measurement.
{"formula": "FrNaCdSe2", "space_group": "I-4m2", "property": "electric field gradients and quadrupole couplings", "method": {"name": "r²SCAN+rVV10", "program": "dft", "known_error": "In our tests on 74 crystals, 83 quadrupole couplings of various elements lay typically 10% from the measured ones, and within 25% four times in five, though small ones can be far off."}, "notes": ["The gradients are for atoms at rest. Vzz is the tensor's principal value of largest size. A coupling is the size of eQVzz/h, for the isotope's tabulated quadrupole moment Q (Stone, IAEA, INDC(NDS)-0833, 2021).", "We haven't compared a gradient at Fr with measurement, so the known error doesn't cover it.", "The values leave out spin–orbit coupling.", "The remaining notes are on the crystal's structure and ground state.", "Nearly all the compounds of Fr from which the hull is built are copies of like elements' compounds, so a missing competing phase is likelier than usual.", "The gap in r²SCAN+rVV10 is typically 20 to 30% too narrow, by our tests.", "With spin–orbit coupling a gap in r²SCAN+rVV10 is usually too narrow, so it needn't be nearer the real one than the gap without."], "caution": "Some of these results are doubtful; see the notes after them.", "values": {"sites": {"Fr": {"Vzz_1e21_V_per_m2": 1.02, "asymmetry": 0.0}, "Na": {"Vzz_1e21_V_per_m2": 0.007, "asymmetry": 0.0, "Vzz_axis": "along c", "isotope": "23Na", "quadrupole_coupling_size_MHz": 0.018, "highest_NQR_line_MHz": 0.009}, "Cd": {"Vzz_1e21_V_per_m2": 3.19, "asymmetry": 0.0}, "Se": {"Vzz_1e21_V_per_m2": -18.8, "asymmetry": 0.91}}}, "structure": {"cell": {"a": 4.554, "c": 14.812}, "sites": [["Fr", "2a", 0, 0, 0], ["Na", "2c", 0, 0.5, 0.25], ["Cd", "2d", 0, 0.5, 0.75], ["Se", "4e", 0, 0, 0.3545]], "relaxed_in": "r²SCAN+rVV10", "starting_structure": "a guess, made by putting other elements into another crystal's structure, with its cell estimated from like compounds, by learned potentials and a fit to DFT's volumes"}, "ground_state": {"method": "r²SCAN+rVV10", "program": "dft", "energy_above_hull_meV_per_atom": 0, "magnetic_order": "none"}, "notes_on_the_results": {"notes": ["Where the asymmetry is near 1, Vzz's sign and axis say little."]}, "run_times": {"this_property": ["r²SCAN+rVV10 single point with electric field gradients (5 atoms, 243 k-points): 18 s on 4 vCPUs (Intel Xeon)."]}}